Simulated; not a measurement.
{"formula": "RbPdHBr6", "space_group": "P-1", "property": "Bader charges", "method": {"name": "r²SCAN+rVV10, with Bader's analysis of the density", "program": "our DFT code", "known_error": "In our tests on over 100 crystals, our DFT code's and VASP's mean charges of an element differed by 0.01 e in the median, and by about 0.3 e at most, in perchlorates, where our DFT code's match a calculation with all the electrons."}, "notes": ["Sites are numbered by element in the order of the structure's list, and are given only where an element's atoms differ by 0.05 e or more.", "A Bader charge is not an oxidation state: in a salt it's usually smaller, and in an alloy it also counts how the atoms share the space.", "Our own script averages the atoms' charges, and gives any maximum of the density on a bond between two like atoms of a non-metal or metalloid to those atoms."], "caution": "The crystal's structure or ground state is in some doubt; see the notes after the results.", "structure": {"cell": {"a": 6.298, "b": 6.482, "c": 7.858, "alpha": 105.1, "beta": 107.61, "gamma": 109.35}, "sites": [["Rb", "1a", 0, 0, 0], ["Pd", "1g", 0, 0.5, 0.5], ["H", "1h", 0.5, 0.5, 0.5], ["Br", "2i", 0.0852, 0.5889, 0.2302], ["Br", "2i", 0.2744, 0.2983, 0.5295], ["Br", "2i", 0.3606, 0.8839, 0.7466]], "relaxed_in": "r²SCAN+rVV10", "starting_structure": "a calculated one from the Alexandria database"}, "values": {"mean_charges_e": {"Rb": 0.87, "Pd": 0.69, "H": 0.28, "Br": -0.31}, "charges_of_unlike_sites_e": {"Br1": -0.36, "Br2": -0.19, "Br3": -0.37}, "mean_basin_volumes_Å3": {"Rb": 28.6, "Pd": 14.3, "H": 3.4, "Br": 34.3}}, "ground_state": {"method": "r²SCAN+rVV10", "program": "our DFT code", "energy_above_hull_meV_per_atom": 56, "magnetic_order": "none"}, "notes_on_the_results": {"notes": ["The basins leave out 5% of the cell, where the density is under 0.001 electrons per bohr³.", "The remaining notes are on the crystal's structure and ground state.", "In our tests on compounds of Rh, Ir, Pd, Pt or Au with oxygen or a halogen, so narrow a gap in r²SCAN+rVV10 was typically 45 to 65% narrower than HSE06's, which may itself be too wide."]}, "run_times": {"this_property": ["Our DFT code, r²SCAN+rVV10 single point with Bader charges (9 atoms, 175 k-points): 18 s on 16 vCPUs (Intel Xeon)."]}}